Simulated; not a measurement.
{"formula": "C15H23NO5", "space_group": "P1", "property": "Bader charges", "method": {"name": "r²SCAN+rVV10, with Bader's analysis of the density", "program": "our DFT code", "known_error": "In our tests on over 100 crystals, our DFT code's and VASP's mean charges of an element differed by 0.01 e in the median, and by about 0.3 e at most, in perchlorates, where our DFT code's match a calculation with all the electrons."}, "notes": ["Sites are numbered by element in the order of the structure's list, and are given only where an element's atoms differ by 0.05 e or more.", "A Bader charge is not an oxidation state: in a salt it's usually smaller, and in an alloy it also counts how the atoms share the space.", "Our own script averages the atoms' charges, and gives any maximum of the density on a bond between two like atoms of a non-metal or metalloid to those atoms.", "The remaining notes are on the crystal's structure and ground state.", "In a crystal of molecules, the gap in r²SCAN+rVV10 was typically 35 to 45% narrower than by G₀W₀ in our tests."], "structure": {"cell": {"a": 6.082, "b": 7.807, "c": 8.508, "alpha": 70.68, "beta": 71.23, "gamma": 82.26}, "sites": [["C", "1a", 0, 0, 0], ["C", "1a", 0.0043, 0.8145, 0.1417], ["C", "1a", 0.0114, 0.3991, 0.4455], ["C", "1a", 0.0626, 0.139, 0.0687], ["C", "1a", 0.1446, 0.9147, 0.4073], ["C", "1a", 0.1829, 0.0043, 0.8274], ["C", "1a", 0.2361, 0.4471, 0.3839], ["C", "1a", 0.3956, 0.4136, 0.2321], ["C", "1a", 0.4517, 0.4865, 0.7378], ["C", "1a", 0.608, 0.4855, 0.1463], ["C", "1a", 0.7162, 0.9672, 0.5248], ["C", "1a", 0.7582, 0.0453, 0.9761], ["C", "1a", 0.8493, 0.4518, 0.591], ["C", "1a", 0.9139, 0.9597, 0.365], ["C", "1a", 0.9287, 0.6638, 0.0974], ["H", "1a", 0.0427, 0.2769, 0.9855], ["H", "1a", 0.1292, 0.7888, 0.5153], ["H", "1a", 0.143, 0.9112, 0.7697], ["H", "1a", 0.1845, 0.7793, 0.1439], ["H", "1a", 0.1814, 0.0245, 0.447], ["H", "1a", 0.1907, 0.1416, 0.7357], ["H", "1a", 0.2452, 0.1164, 0.0683], ["H", "1a", 0.2906, 0.9002, 0.297], ["H", "1a", 0.2933, 0.5207, 0.4513], ["H", "1a", 0.285, 0.4657, 0.7267], ["H", "1a", 0.355, 0.9656, 0.845], ["H", "1a", 0.3376, 0.3304, 0.1741], ["H", "1a", 0.4682, 0.4057, 0.8653], ["H", "1a", 0.4675, 0.629, 0.7214], ["H", "1a", 0.5524, 0.9911, 0.4931], ["H", "1a", 0.6256, 0.6466, 0.2949], ["H", "1a", 0.628, 0.0449, 0.0995], ["H", "1a", 0.7154, 0.4569, 0.0281], ["H", "1a", 0.7127, 0.8395, 0.6289], ["H", "1a", 0.7105, 0.9482, 0.9257], ["H", "1a", 0.7397, 0.078, 0.5685], ["H", "1a", 0.7559, 0.1803, 0.8828], ["H", "1a", 0.9433, 0.331, 0.3795], ["O", "1a", 0.0545, 0.6059, 0.9811], ["O", "1a", 0.6268, 0.4309, 0.6019], ["O", "1a", 0.8571, 0.8225, 0.3073], ["O", "1a", 0.8988, 0.5086, 0.6925], ["O", "1a", 0.9137, 0.1317, 0.2382], ["N", "1a", 0.7067, 0.6049, 0.1891]], "relaxed_in": "r²SCAN+rVV10", "starting_structure": "a measured one from the Crystallography Open Database"}, "values": {"mean_charges_e": {"C": 0.39, "H": 0.06, "O": -1.17, "N": -1.33}, "charges_of_unlike_sites_e": {"C1": 0.07, "C2": 0.5, "C3": -0.04, "C4": 0.48, "C5": -0.04, "C6": -0.03, "C7": -0.04, "C8": 0.04, "C9": 0.42, "C10": 0.41, "C11": -0.01, "C12": -0.03, "C13": 1.57, "C14": 1.0, "C15": 1.51, "H1": 0.07, "H2": 0.06, "H3": 0.04, "H4": 0.04, "H5": 0.03, "H6": 0.02, "H7": 0.0, "H8": 0.0, "H9": 0.06, "H10": 0.09, "H11": 0.0, "H12": 0.05, "H13": 0.04, "H14": 0.06, "H15": 0.03, "H16": 0.47, "H17": 0.02, "H18": 0.13, "H19": 0.04, "H20": 0.0, "H21": 0.04, "H22": 0.02, "H23": 0.1, "O1": -1.21, "O2": -1.15, "O3": -1.12, "O4": -1.24, "O5": -1.13}, "mean_basin_volumes_Å3": {"C": 8.3, "H": 6.3, "O": 14.9, "N": 13.1}}, "ground_state": {"method": "r²SCAN+rVV10", "program": "our DFT code", "energy_above_hull_meV_per_atom": 168, "magnetic_order": "none"}, "notes_on_the_results": {"notes": ["The remaining notes are on the crystal's structure and ground state.", "Its volume ends 6% smaller than in the measured structure from which it began. The calculation leaves out thermal and zero-point expansion."]}, "run_times": {"this_property": ["Our DFT code, r²SCAN+rVV10 single point with Bader charges (44 atoms, 112 k-points): 45 s on 16 vCPUs (Intel Xeon)."]}}